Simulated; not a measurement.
{"formula": "Ba2MgB6O12", "space_group": "R-3", "property": "point defect", "of": {"defect": "B vacancy"}, "method": {"name": "HSE06 supercell at one k-point, with the atoms held where r²SCAN left them after a search in PBEsol, and corrected for its size", "program": "VASP 6.6.1, with our DFT code for the band gap and the permittivities, and pydefect 0.10.1 for the correction"}, "notes": ["Charges from +1 to −3 were calculated, in a supercell of 84 atoms whose images lie 9.9 Å apart. There, at one mean-value k-point, away from Γ, VASP relaxed 36 defect structures with PBEsol, and then, with r²SCAN, the best at each charge that the defect held. A relaxation stops, often at its first step in the second functional, once it is predicted to gain under 4 meV more in the first or 8 meV in the second, and that gain is counted. One that runs out of steps may have up to 50 meV left. The size correction (after Kumagai and Oba) uses a static permittivity of 6.5 to 7.8 by axis.", "At a charge of −1 or above, the vacancy's holes can bond the anions around it in many ways. So further starting structures brought those anions together, or moved one towards the empty site. The most promising new structures, if any, were also relaxed in r²SCAN, and count where it finds them clearly lower. A still lower one isn't ruled out.", "Only the nearest neighbours are listed, so longer bonds may be left out.", "The remaining notes are on the crystal's structure and ground state.", "The gap in r²SCAN is typically 20 to 30% too narrow, by our tests."], "caution": "Some of these results are doubtful; see the notes after them.", "structure": {"cell": {"a": 7.079, "c": 16.611}, "sites": [["Ba", "6c", 0, 0, 0.2114], ["Mg", "3a", 0, 0, 0], ["B", "18f", 0.0563, 0.2245, 0.5885], ["O", "18f", 0.005, 0.7674, 0.0794], ["O", "18f", 0.0534, 0.2153, 0.4113]], "relaxed_in": "r²SCAN", "starting_structure": "a measured one from the Crystallography Open Database"}, "values": {"host_band_gap_eV": 7.19, "stable_charges": [1, 0, -1, -2, -3], "transition_levels": [{"charges": "+1/0", "above_valence_band_eV": 2.39, "below_conduction_band_eV": 4.8}, {"charges": "0/-1", "above_valence_band_eV": 2.62, "below_conduction_band_eV": 4.57}, {"charges": "-1/-2", "above_valence_band_eV": 3.54, "below_conduction_band_eV": 3.65}, {"charges": "-2/-3", "above_valence_band_eV": 4.93, "below_conduction_band_eV": 2.26}]}, "ground_state": {"method": "r²SCAN", "program": "our DFT code", "energy_above_hull_meV_per_atom": 0, "magnetic_order": "none"}, "notes_on_the_results": {"notes": ["VASP then ran HSE06 on five of the defect's structures and on the perfect cell, with the atoms held. Those are the states that were stable in r²SCAN or might become so, and the hybrid hasn't tested any other charge. The valence-band top is the perfect cell's highest level, moved by r²SCAN's step from its k-point to the true top, and the gap of 7.2 eV is HSE06's by our DFT code.", "As the Fermi level rises through the gap, the defect's charge goes from +1 to 0, then −1, then −2, then −3. (+1/0) lies 2.39 eV above the valence-band top and 4.80 eV below the conduction-band bottom. (0/−1) lies 2.62 eV above the valence-band top and 4.57 eV below the conduction-band bottom. (−1/−2) lies 3.54 eV above the valence-band top and 3.65 eV below the conduction-band bottom. (−2/−3) lies 4.93 eV above the valence-band top and 2.26 eV below the conduction-band bottom.", "Counting from the valence-band top, the study from r²SCAN's energies, in the same gap, has (+1/0) at 2.33 eV; (0/−1) at 2.63 eV; (−1/−2) at 3.40 eV; (−2/−3) at 4.94 eV.", "At a charge of −3, one O atom nearby moves 1.2 Å, and then has 2 B at 1.37 to 1.55 Å. At a charge of −2, with one unpaired electron and 88% of the atoms' spin on one O, one O atom nearby moves 1.0 Å, and then has 2 B at 1.38 to 1.52 Å. At a charge of −1, one O atom nearby moves 1.2 Å away from the site, and then has 2 B at 1.37 to 1.54 Å, while one other O atom moves 0.8 Å towards the site, and two O have formed a bond of 1.49 Å. At a charge of 0, with one unpaired electron and 70% of the atoms' spin on one O, one O atom nearby moves 1.4 Å, into the empty site, and then has 1 O at 1.38 Å, while one other O atom moves 0.9 Å. At a charge of +1, one O atom nearby moves 1.6 Å, into the empty site, and then has 2 O at 1.45 to 1.48 Å.", "At a charge of 0, HSE06 leaves a force of 1.1 eV/Å, net of any in the perfect cell, on an atom, so that state might gain up to some tenths of an eV by relaxing.", "The charge 0 is stable by only 0.11 eV, which is within this method's error, so it may not be stable at all. HSE06 often makes so wide a gap too narrow, by a few tenths of an eV or, in the widest, by over 2 eV, so levels may lie further from one edge or both than is given, and one just inside the true gap may be missed."], "on_the_method": {"known_error": "This sort of defect wasn't checked systematically, but donors' levels deeper than 0.1 eV were 0.3 eV from measured ones on average, and anion vacancies' 0.5 eV."}}, "run_times": {"this_property": ["Our DFT code, r²SCAN single point (21 atoms, 50 k-points): 8 s on 4 vCPUs (AMD EPYC).", "Our DFT code, HSE06 single point with band energies (21 atoms, 3×3×3 k-mesh, bands at 2 k-points): 46 s on 16 vCPUs (AMD EPYC).", "Our DFT code, r²SCAN single point with band energies (21 atoms, 80 k-points, bands at 4 k-points): 15 s on 4 vCPUs (AMD EPYC).", "Our DFT code, r²SCAN DFPT Γ-point phonons, permittivity and Born charges with their ground state (21 atoms, 50 k-points, further k-points of its own for the field's response): 28 s on 16 vCPUs (AMD EPYC).", "pydefect, finite-size charge corrections, 40 runs: 2 to 3 s each on 4 vCPUs, summing to 82 s.", "Its runs, timed or not, include those on the perfect crystal, and the semilocal search for the defect's structures."]}}